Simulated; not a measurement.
{"formula": "Ca2HfO4", "space_group": "Pbam", "property": "point defect", "of": {"defect": "Pm on Ca's site"}, "method": {"name": "HSE06 supercell at one k-point, with the atoms held where r²SCAN left them after a search in PBEsol, and corrected for its size, with the 4f electrons of Pm held in the core, as many as Pm³⁺ has", "program": "VASP 6.6.1, with our DFT code for the band gap and the permittivities, and pydefect 0.10.1 for the correction", "known_error": "This sort of defect wasn't checked systematically, but donors' levels deeper than 0.1 eV were 0.3 eV from measured ones on average, and anion vacancies' 0.5 eV; any level at which the 4f shell of Pm gains or loses an electron is missing, and so is any charge that needs one."}, "notes": ["Charges from +1 to −1 were calculated, in a supercell of 84 atoms whose images lie 11.3 Å apart. There, at one mean-value k-point, away from Γ, VASP relaxed eleven defect structures with PBEsol, and then, with r²SCAN, the best at each charge that the defect held. A relaxation stops, often at its first step in the second functional, once it is predicted to gain under 4 meV more in the first or 8 meV in the second, and that gain is counted. One that runs out of steps may have up to 50 meV left. The size correction (after Kumagai and Oba) uses a static permittivity of 12 to 23 by axis.", "VASP then ran HSE06 on four of the defect's structures and on the perfect cell, with the atoms held. Those are the states that were stable in r²SCAN or might become so, and the hybrid hasn't tested any other charge. The valence-band top is the perfect cell's highest level, moved by r²SCAN's step from its k-point to the true top, and the gap of 5.5 eV is HSE06's by our DFT code. These values leave out spin–orbit coupling, which hardly changes the ground state's gap.", "Only the nearest neighbours are listed, so longer bonds may be left out.", "The remaining notes are on the crystal's structure and ground state.", "The gap in r²SCAN is typically 20 to 30% too narrow, by our tests."], "caution": "Some of these results are doubtful; see the notes after them.", "structure": {"cell": {"a": 5.709, "b": 9.847, "c": 3.263}, "sites": [["Ca", "4g", 0.0668, 0.3195, 0], ["Hf", "2b", 0, 0, 0.5], ["O", "4g", 0.2278, 0.0444, 0], ["O", "4h", 0.1378, 0.8065, 0.5]], "relaxed_in": "r²SCAN", "starting_structure": "a calculated one from the Materials Project"}, "values": {"host_band_gap_eV": 5.47, "stable_charges": [1, 0], "further_charges_may_be_stable": true, "transition_levels": [{"charges": "+1/0", "above_valence_band_eV": null, "below_conduction_band_eV": null}]}, "ground_state": {"method": "r²SCAN", "program": "our DFT code", "energy_above_hull_meV_per_atom": 3, "magnetic_order": "none"}, "notes_on_the_results": {"notes": ["As the Fermi level rises through the gap, the defect's charge goes from +1 to 0. (+1/0) isn't settled: at a charge of 0, the study in r²SCAN, with self-interaction taken out, traps its electron, and the hybrid binds it less than that study does, and by under 0.6 eV if at all, on a structure from that study. Whatever that state's energy, the charges +1 and −1 cross 5.41 eV above the valence-band top and 0.06 eV below the conduction-band bottom, so the donor level is at least that deep. It isn't known whether the defect can turn negative.", "Counting from the valence-band top, the study from r²SCAN's energies, in the same gap, has (+1/0) at 5.03 eV. That study's energy at a charge of 0 isn't plain r²SCAN's, whose self-interaction tends to spread a carrier. The trapped electron's energy is taken from its orbital, as calculated in the same structure without that carrier. Not all of that study's levels are settled.", "At a charge of +1, it has 7 O at 2.34 to 2.77 Å, where Ca had 7 O at 2.35 to 2.86 Å.", "With self-interaction taken out, the study in r²SCAN traps an electron 0.44 eV from the conduction-band bottom, at a charge of 0. Methods can differ by half an eV or more on such a carrier, even on one structure.", "The 4f electrons of Pm are held in the core, so any band edge, level or trapping that they would bring is left out. At a charge of −1 the extra electrons spread widely from each of the search's usual starting structures that settled in PBEsol, whose conduction band lies too low. So four distorted starting structures were relaxed again at a k-point where that band lies 0.58 eV higher. The lowest structure that kept those electrons localised was relaxed in r²SCAN at the usual k-point, and kept them there too.", "These further numbers aren't settled. A state at a charge of 0 isn't counted, since a carrier is bound less than in r²SCAN with its self-interaction taken out. If it is counted, then by HSE06's own states, at +1, 0 and −1, (+1/0) lies 0.17 eV below the conduction-band bottom.", "No starting structure put a second electron into the first one's distortion, so a state with two may lie lower than any here, which would deepen its level or add one.", "HSE06 often makes so wide a gap too narrow, by a few tenths of an eV or, in the widest, by over 2 eV, so levels may lie further from one edge or both than is given, and one just inside the true gap may be missed.", "The remaining notes are on the crystal's structure and ground state.", "Learned potentials relaxed some other structures of this formula and put them higher, and DFT didn't calculate them, so one may still be lower."]}, "run_times": {"this_property": ["Our DFT code, r²SCAN single point (14 atoms, 60 k-points): 6 s on 4 vCPUs (AMD EPYC).", "Our DFT code, HSE06 single point with band energies (14 atoms, 30 k-points, bands at 2 k-points): 39 s on 16 vCPUs (AMD EPYC).", "Our DFT code, r²SCAN single point with band energies (14 atoms, 135 k-points, bands at 4 k-points): 11 s on 4 vCPUs (AMD EPYC).", "Our DFT code, r²SCAN DFPT Γ-point phonons, permittivity and Born charges with their ground state (14 atoms, 60 k-points, further k-points of its own for the field's response): 1.9 min on 4 vCPUs (Intel Xeon 6975P-C).", "pydefect, finite-size charge corrections, 20 runs: 2 to 4 s each on 4 vCPUs, summing to 53 s.", "Its runs, timed or not, include those on the perfect crystal, and the semilocal search for the defect's structures."]}}